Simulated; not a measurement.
{"material": "amorphous SiO₂/largely crystalline HfO₂ with an oxide layer of 50% Ac and 50% Ge", "family": "dipole layers between amorphous silica and largely crystalline hafnia", "design": {"dopant": "Ge", "codopant": "Ac", "share": 50}, "added_cations_1e14_per_cm2": {"Ac": 3.63, "Ge": 3.63}, "method": "Learned potentials made this structure. NEP89 quenched the two films, and PET-MAD relaxed them, and then, with every mass set to 25 u, melted the middle of the stack at 5000 K, held it at 3200 K for 4.5 ps, cooled it to 1400 K in 9 ps and then to 100 K, and relaxed it. r²SCAN at 500 eV (PAW, Γ point, dipole correction) then relaxed it for up to 12 steps, towards 0.12 eV/Å. Atoms tagged 0 stayed where the potentials put them, and those tagged 2 moved as one body. The undoped stacks' and crystalline oxides' values were calculated beforehand in the DFT code, with the same PAW files. A threshold shift is the vacuum step of a blank, which is the same stack with a layer of HfO₂, less this stack's.", "check_against_measurements": "This method missed its check: for six elements, differences between mean shifts were 0.32 V off, where 0.25 was allowed and predicting no change gives 0.44. That supports a large change's direction, and not its size. The other quantities are unchecked. No measured shift was compared for Ac. No measured shift was compared for Ge.", "limits": "There is no silicon channel, gate metal or fixed charge, and the layer was put at the interface by hand. The potentials have no explicit long-range electrostatics. PET-MAD's energies favour large dipoles more than r²SCAN's do, so it probably exaggerates differences between layers. The slab's free faces can set its gap. The melt's height is fixed by an assumed volume for each oxide, which the added thickness mostly repeats.", "note": "This is one small glass. Its step scatters from glass to glass by 0.6 to 1.2 V, depending on the layer, so only the mean of many is a prediction. A state's shares are as the DFT code divides it among the atoms, and another division would give other shares.", "zero_of_the_shifts": "The blank only adds HfO₂ to HfO₂, which should shift nothing, yet its vacuum step lies 0.26 ± 0.05 V from that of the stack with no layer, for an unknown cause. So the zero of these shifts is unsure by about that much, and those from the blank were mostly more negative than the measured ones.", "threshold_shift_of_all_cells_V": {"mean": -0.442, "standard_error": 0.082, "cells": 124, "mean_from_the_stack_with_no_layer": -0.177}, "r2SCAN": {"vacuum_step_hafnia_less_silica_eV": -0.364, "slab_gap_eV": 3.982, "highest_filled_state_shares": {"Si": 0.0, "O": 0.95, "Hf": 0.04, "Ge": 0.0, "Ac": 0.01}, "lowest_empty_state_shares": {"Si": 0.06, "O": 0.67, "Hf": 0.07, "Ge": 0.11, "Ac": 0.09}, "threshold_shift_V": -1.028, "largest_force_left_eV_per_angstrom": 0.112, "dopants": {"Ac": {"effective_coordination_number": 4.8, "oxygen_bond_angstrom": 2.482, "share_of_its_oxygens_on_Si": 0.25, "share_of_its_oxygens_on_Hf": 0.5}, "Ge": {"effective_coordination_number": 3.96, "oxygen_bond_angstrom": 1.752, "share_of_its_oxygens_on_Si": 0.07, "share_of_its_oxygens_on_Hf": 0.64}}, "Si_O_Si_bridges": 46, "oxygens_on_one_Si": 4, "O_O_bonds": 0}, "structure_from_the_learned_potentials": {"cell_angstrom": [10.5, 10.5, 30.0], "elements": "Si O O O O O O O O O Si Si O Si O O O O O Si O O Si Si Si O O Si O O O O O Si Si Si Si O O O Si O Si O O Si O Si O O O O O O O Si Si O O Si O Si Si O O Si O O O O O Si Hf Hf O Hf Hf O O O Hf O Hf O O O O O O O O O O O Hf Hf O O O O O O O O O O O Hf O O O Hf O Hf Hf O Hf O O Hf O Hf Hf O O Hf O O Hf O O Hf Hf O Hf O O O Hf O Hf O O Hf O Ge Ac O Ge O Ge O Ac O O O O O O O Ge Ac Ac O O O", "tags": "0100100000001111101000011001101000111101010101101010101100100110000111101112121222122222222111221122211212211212121112121222111221112121111212211111111111111111111111", "positions_angstrom": [[1.001, 0.464, 6.498], [0.588, 9.083, 10.174], [0.733, 9.462, 5.871], [10.414, 1.648, 6.156], [5.584, 8.947, 12.52], [9.079, 9.995, 8.835], [3.467, 5.588, 7.71], [7.79, 6.24, 5.51], [2.524, 7.428, 5.884], [0.857, 7.606, 7.822], [3.625, 1.691, 6.961], [9.263, 5.832, 6.092], [9.144, 1.478, 12.61], [5.192, 10.48, 12.119], [6.51, 0.946, 12.189], [6.942, 6.638, 11.969], [10.12, 7.356, 12.115], [1.061, 4.887, 8.059], [6.598, 9.896, 16.664], [0.24, 6.236, 8.452], [2.949, 3.075, 7.448], [9.174, 3.035, 8.189], [0.988, 7.881, 6.22], [6.434, 5.709, 10.682], [2.939, 1.854, 13.148], [4.939, 6.402, 5.561], [7.831, 2.153, 6.132], [0.084, 0.963, 12.09], [0.347, 6.158, 10.051], [4.55, 7.909, 7.642], [4.934, 2.298, 10.076], [6.599, 3.22, 8.189], [0.977, 0.293, 8.103], [2.572, 4.368, 8.322], [7.709, 2.101, 12.021], [0.063, 10.373, 9.357], [0.835, 6.321, 11.595], [7.527, 9.005, 10.703], [10.41, 6.859, 5.5], [3.955, 0.591, 12.996], [3.802, 6.824, 6.677], [7.941, 2.338, 10.407], [9.294, 2.764, 6.566], [7.596, 4.853, 9.938], [5.089, 1.95, 6.294], [7.082, 8.341, 12.131], [2.988, 4.092, 9.874], [7.906, 3.385, 9.166], [1.418, 1.703, 12.633], [3.947, 0.714, 8.195], [6.807, 7.251, 15.752], [9.305, 6.053, 7.716], [0.093, 1.058, 10.47], [6.349, 5.993, 7.671], [9.523, 6.548, 14.903], [4.184, 3.517, 10.802], [7.565, 9.588, 9.165], [6.233, 4.165, 5.735], [1.941, 7.636, 11.823], [6.339, 5.727, 6.065], [6.504, 0.295, 8.94], [5.016, 0.795, 9.401], [0.601, 8.624, 11.725], [2.498, 0.951, 6.05], [7.126, 8.416, 8.146], [6.422, 2.822, 6.602], [9.533, 4.225, 5.84], [1.45, 5.111, 12.368], [5.684, 6.92, 9.895], [3.606, 3.109, 12.294], [4.588, 10.329, 10.613], [5.906, 7.376, 8.377], [3.625, 0.272, 19.059], [8.658, 3.008, 20.473], [7.949, 1.582, 17.458], [8.837, 7.044, 24.072], [5.44, 7.956, 20.372], [1.834, 8.298, 22.487], [1.677, 10.114, 15.762], [1.837, 0.323, 22.682], [3.586, 9.71, 22.971], [5.336, 8.298, 22.489], [9.245, 2.955, 16.932], [0.089, 5.894, 24.495], [3.586, 3.087, 24.442], [8.836, 5.571, 22.686], [0.086, 8.334, 24.444], [5.335, 3.048, 22.486], [7.082, 3.086, 24.441], [7.086, 8.336, 24.447], [3.588, 0.647, 24.496], [0.421, 2.03, 16.276], [5.399, 1.324, 18.692], [5.115, 4.592, 14.903], [3.587, 4.459, 22.971], [0.086, 9.709, 22.973], [3.634, 1.704, 20.489], [7.032, 9.52, 20.735], [0.087, 3.086, 24.44], [7.085, 0.647, 24.5], [1.837, 3.049, 22.486], [7.01, 4.098, 20.854], [0.178, 4.253, 20.828], [3.587, 5.896, 24.498], [3.433, 9.471, 20.76], [8.836, 8.298, 22.489], [5.338, 0.323, 22.681], [1.841, 2.731, 20.428], [0.307, 9.921, 12.629], [5.335, 5.573, 22.682], [9.243, 3.809, 18.736], [7.086, 9.709, 22.976], [3.761, 8.147, 16.267], [1.838, 7.043, 24.069], [5.454, 2.788, 20.272], [3.328, 1.341, 17.195], [7.09, 0.036, 18.654], [8.835, 0.322, 22.686], [3.65, 4.177, 20.863], [5.337, 1.794, 24.069], [5.036, 3.923, 18.602], [8.836, 1.794, 24.071], [5.336, 7.044, 24.071], [7.085, 5.897, 24.495], [1.981, 5.762, 15.216], [5.664, 8.089, 17.127], [7.819, 3.732, 15.883], [0.087, 0.646, 24.496], [1.838, 1.796, 24.069], [1.98, 3.973, 18.878], [1.57, 1.006, 19.143], [1.974, 8.024, 20.299], [7.085, 4.46, 22.971], [10.339, 1.736, 20.676], [0.087, 4.46, 22.97], [2.263, 9.129, 18.473], [7.302, 1.635, 20.161], [5.085, 6.742, 18.586], [8.525, 8.075, 20.215], [1.839, 5.574, 22.679], [0.332, 5.266, 19.035], [3.582, 8.337, 24.441], [8.836, 3.048, 22.487], [3.684, 5.386, 19.249], [2.002, 6.491, 18.843], [0.073, 0.277, 19.737], [5.504, 2.782, 16.514], [5.196, 4.75, 11.199], [0.445, 6.192, 15.813], [5.156, 9.356, 18.811], [2.188, 8.714, 16.747], [0.663, 7.827, 16.55], [8.611, 8.809, 15.595], [10.253, 6.994, 19.905], [7.082, 6.889, 20.677], [10.421, 5.029, 17.013], [2.877, 2.196, 14.736], [0.344, 9.415, 20.808], [7.357, 3.435, 12.788], [3.657, 6.891, 20.706], [1.994, 1.325, 16.08], [7.448, 5.348, 14.249], [3.499, 5.664, 13.6], [9.226, 10.113, 18.881], [7.528, 8.31, 18.425], [8.002, 8.627, 13.378]]}, "structure_after_r2SCAN": {"cell_angstrom": [10.5, 10.5, 30.0], "elements": "Si O O O O O O O O O Si Si O Si O O O O O Si O O Si Si Si O O Si O O O O O Si Si Si Si O O O Si O Si O O Si O Si O O O O O O O Si Si O O Si O Si Si O O Si O O O O O Si Hf Hf O Hf Hf O O O Hf O Hf O O O O O O O O O O O Hf Hf O O O O O O O O O O O Hf O O O Hf O Hf Hf O Hf O O Hf O Hf Hf O O Hf O O Hf O O Hf Hf O Hf O O O Hf O Hf O O Hf O Ge Ac O Ge O Ge O Ac O O O O O O O Ge Ac Ac O O O", "tags": "0100100000001111101000011001101000111101010101101010101100100110000111101112121222122222222111221122211212211212121112121222111221112121111212211111111111111111111111", "positions_angstrom": [[1.001, 0.464, 6.498], [0.601, 9.075, 10.156], [0.733, 9.462, 5.871], [10.414, 1.648, 6.156], [5.608, 8.958, 12.515], [9.079, 9.995, 8.835], [3.467, 5.588, 7.71], [7.79, 6.24, 5.51], [2.524, 7.428, 5.884], [0.857, 7.606, 7.822], [3.625, 1.691, 6.961], [9.263, 5.832, 6.092], [9.14, 1.453, 12.583], [5.202, 10.48, 12.118], [6.507, 0.964, 12.181], [6.948, 6.651, 11.948], [10.089, 7.356, 12.056], [1.061, 4.887, 8.059], [6.623, 10.015, 16.646], [0.24, 6.236, 8.452], [2.949, 3.075, 7.448], [9.174, 3.035, 8.189], [0.988, 7.881, 6.22], [6.445, 5.705, 10.683], [2.939, 1.846, 13.13], [4.939, 6.402, 5.561], [7.831, 2.153, 6.132], [0.089, 0.952, 12.083], [0.345, 6.152, 10.039], [4.55, 7.909, 7.642], [4.932, 2.297, 10.05], [6.599, 3.22, 8.189], [0.977, 0.293, 8.103], [2.572, 4.368, 8.322], [7.716, 2.111, 12.006], [0.065, 10.366, 9.36], [0.804, 6.3, 11.601], [7.532, 9.006, 10.694], [10.41, 6.859, 5.5], [3.95, 0.575, 12.981], [3.802, 6.824, 6.677], [7.943, 2.32, 10.383], [9.294, 2.764, 6.566], [7.61, 4.857, 9.92], [5.089, 1.95, 6.294], [7.106, 8.35, 12.136], [2.99, 4.096, 9.865], [7.906, 3.385, 9.166], [1.414, 1.7, 12.628], [3.947, 0.714, 8.195], [6.85, 7.33, 15.75], [9.305, 6.053, 7.716], [0.103, 1.05, 10.462], [6.349, 5.993, 7.671], [9.594, 6.629, 14.89], [4.19, 3.511, 10.788], [7.565, 9.588, 9.165], [6.233, 4.165, 5.735], [1.92, 7.605, 11.811], [6.339, 5.727, 6.065], [6.504, 0.295, 8.94], [5.017, 0.79, 9.402], [0.597, 8.606, 11.706], [2.498, 0.951, 6.05], [7.126, 8.416, 8.146], [6.422, 2.822, 6.602], [9.533, 4.225, 5.84], [1.369, 5.076, 12.38], [5.683, 6.902, 9.882], [3.603, 3.087, 12.26], [4.594, 10.324, 10.611], [5.906, 7.376, 8.377], [3.714, 0.324, 19.035], [8.723, 3.048, 20.435], [8.091, 1.636, 17.479], [8.92, 7.083, 24.028], [5.514, 8.0, 20.334], [1.916, 8.338, 22.444], [1.685, 10.177, 15.752], [1.92, 0.363, 22.639], [3.669, 9.75, 22.928], [5.419, 8.338, 22.446], [9.332, 3.045, 16.926], [0.172, 5.934, 24.452], [3.669, 3.127, 24.399], [8.919, 5.611, 22.642], [0.169, 8.373, 24.401], [5.417, 3.087, 22.442], [7.165, 3.126, 24.398], [7.168, 8.376, 24.403], [3.67, 0.686, 24.452], [0.52, 2.137, 16.285], [5.484, 1.375, 18.677], [5.2, 4.588, 14.86], [3.669, 4.498, 22.928], [0.169, 9.748, 22.93], [3.708, 1.762, 20.453], [7.124, 9.554, 20.699], [0.17, 3.125, 24.397], [7.168, 0.686, 24.457], [1.92, 3.088, 22.443], [7.087, 4.145, 20.819], [0.27, 4.304, 20.795], [3.67, 5.936, 24.455], [3.518, 9.512, 20.728], [8.918, 8.338, 22.446], [5.421, 0.362, 22.638], [1.915, 2.789, 20.385], [0.33, 9.91, 12.609], [5.418, 5.612, 22.639], [9.297, 3.902, 18.728], [7.169, 9.748, 22.932], [3.809, 8.249, 16.224], [1.921, 7.083, 24.026], [5.523, 2.848, 20.23], [3.422, 1.331, 17.151], [7.181, 0.096, 18.637], [8.918, 0.362, 22.643], [3.723, 4.233, 20.818], [5.42, 1.833, 24.026], [5.109, 3.971, 18.576], [8.919, 1.834, 24.028], [5.418, 7.083, 24.028], [7.167, 5.937, 24.452], [2.042, 5.819, 15.268], [5.704, 8.178, 17.085], [7.907, 3.737, 15.847], [0.17, 0.686, 24.453], [1.92, 1.835, 24.026], [2.05, 4.031, 18.837], [1.658, 1.067, 19.103], [2.05, 8.062, 20.261], [7.168, 4.499, 22.927], [10.412, 1.789, 20.628], [0.17, 4.499, 22.927], [2.349, 9.184, 18.45], [7.373, 1.68, 20.146], [5.159, 6.818, 18.541], [8.605, 8.126, 20.151], [1.922, 5.613, 22.636], [0.409, 5.323, 19.012], [3.665, 8.377, 24.398], [8.918, 3.087, 22.444], [3.768, 5.441, 19.199], [2.081, 6.547, 18.808], [0.164, 0.332, 19.693], [5.627, 2.742, 16.471], [5.208, 4.736, 11.168], [0.496, 6.263, 15.811], [5.252, 9.412, 18.806], [2.237, 8.783, 16.725], [0.72, 7.887, 16.57], [8.692, 8.891, 15.633], [10.352, 7.055, 19.894], [7.165, 6.935, 20.594], [10.454, 5.105, 17.008], [2.899, 2.228, 14.704], [0.442, 9.482, 20.773], [7.392, 3.463, 12.734], [3.739, 6.928, 20.668], [2.056, 1.375, 16.077], [7.501, 5.411, 14.256], [3.508, 5.617, 13.603], [9.317, 10.149, 18.855], [7.636, 8.393, 18.342], [8.038, 8.64, 13.363]]}, "run_times": ["melt and quench of 2 cells with the learned potential PET-MAD, 64 runs (166 atoms): 2,563 to 6,130 s each on 4 vCPUs (AMD EPYC, Intel Xeon).", "r²SCAN relaxation, 128 runs (166 atoms): 280 to 3,673 s each on 16 vCPUs (AMD EPYC, Intel Xeon).", "HSE06 single point, 4 runs (166 atoms): 729 to 1,142 s each on 16 vCPUs (AMD EPYC)."]}